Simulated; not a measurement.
{"what": "the Ge 2p and O 1s XPS lines at a defect", "defect": "a vacancy of O", "place": "4.9 Å into the amorphous GeO₂ from interface 2, Ge(001) under GeO₂", "stack": "GeO₂ on Ge(001)", "series": ["XPS lines: the O vacancy in a stack of GeO₂ on Ge(001), by its depth at interface 2, Ge(001) under GeO₂"], "model": "The clean cell has 193 atoms and is 11.4 × 11.4 Å in the plane. It repeats 18 Å of Ge and 11 Å of amorphous GeO₂, with no vacuum. In the plane the Ge has r²SCAN's lattice constant (a = 5.677 Å). The film is one small, fully bonded network of about 3.6 g/cm³, which stands in for the glass. The channel's atoms with one, two and three bonds to O number 4, 4 and 0 at interface 1, and 1, 4 and 3 at interface 2. The cell is one of 48 networks that were annealed by switching bonds under a model of springs, with six H atoms on chosen sorts of site. The learned potential PET-MAD relaxed the lowest, and r²SCAN chose among eight for a low energy, a clean gap, a small field in the channel and a usual density. The cell was aged until 47 anneals and pushes with PET-MAD proposed nothing that r²SCAN put 0.01 eV lower. r²SCAN then relaxed its atoms and its period. A real interface has many local structures, and this is only one.", "method": "XPS binding energies by ΔSCF in VASP 6.6.1, with plane waves to 420 eV and PAW potentials, in the screened hybrid HSE06, the meta-GGA r²SCAN and the GGA PBEsol, each self-consistent. A binding energy is the total energy with one core electron taken from one atom, less the ground state's, with the atoms held. The valence electrons relax about the hole. The hole is spherical and has no spin, and the other core electrons are frozen, so there are no multiplets, spin–orbit splittings, satellites or widths. The structures were relaxed beforehand in our DFT code's HSE06. The runs have the one k-point (¼, ¼, ¼). The electron leaves the cell, and the hole's periodic images are removed by this study's own solution of Komsa and Pasquarello's model, with the layers' calculated optical permittivities. That leaves a lone hole at its nearest interface, with the thick layer on each side going on for ever, and with any layer of under 8.5 Å between them as it is. No layer has free carriers. The defect has the lowest form that a search found near its site, from starts that were built by rule or proposed by learned potentials. It's named as it was built, and its bonds show what it became. Only a few of the added and near atoms have a hole. Most near ones were picked for a bond to an added atom or for the largest change of their potential in our DFT code, so they aren't typical. Each charge has the spin that a search for lower electronic states found in our DFT code, and keeps it with the hole. Of the charges that stayed at the defect, those given are up to three that HSE06 has lowest as the Fermi level crosses the gap of Ge, with the one at its top, and the neutral one of a bare O vacancy. None under −4 was tried, and those over +4 only for some impurities and added protons. The defect's own images are removed by that model too, with static permittivities, and its cell is lined up with the clean stack at the far atoms. The PAW files are Ge_d_GW, H and O. VASP's warning from BRMIX comes once, as a charged cell's run starts from neutral atoms' densities, and is harmless there. Where mixing didn't settle, a run went on by direct minimisation, and any error from FEXCP is that first try's.", "known_errors": "Against measurements, this study's HSE06 values (r²SCAN's at metals) were off on average by 0.32 eV (28.4%) in 55 shifts of atoms at interfaces or defects (with the right sign in 50 of the 51 of 0.3 eV or more), 0.33 eV (12.1%) in 16 shifts between layers (with the right sign in 16 of the 16 of 0.3 eV or more) and 0.42 eV (42% of a typical shift of 1 eV) in 38 lines counted from another element's or from a metal's Fermi level. Our marks are 25% with nine right signs in ten for each of the first two groups, and 0.5 eV for the third. By those, the first misses. Without GeO₂'s values, whose miss led us to change Ge's PAW file, the first group was 0.29 eV (26.6%) off, and the first misses. 49 more measured values have no calculated one. A measured peak's assignment to a bonding is itself often inferred, and some were measured on another shell, as Ga's and Ge's 3d. Of the shifts in the first two groups, Ge's 5 were 0.70 eV (39%) off, too small; O's 12 were 0.50 eV (32.1%) off. As a test of the frozen core, HSE06's shifts between gas molecules were set against all-electron ΔSCF in PySCF: Ge 2p was, on average over 4 shifts, 0.04 eV (1%) too large; O 1s was, on average over 15 shifts, 0.02 eV (1%) off. In r²SCAN, a cell of twice the area moved six shifts in three clean stacks by up to 0.04 eV (4% of a shift of 1 eV), and a 4 × 4 mesh of k-points by up to 0.01. A shift between two layers includes this model's interface dipole. Its error can only be judged from the band offsets, which have the functional's own error too. In our DFT code's HSE06 its barrier for holes from Ge into amorphous GeO₂, as a mean over its interfaces, is 0.64 eV (16%) under the median of 3 laboratories' measurements, which span 0.9 eV. Over this study's defects the size checks average 0.02, 0.03 and 0.07 eV at charges 0, ±1 and ±2 (about 9, 3 and 6% of the initial-state changes), though far-reaching forms have none. At ±3 and ±4, where few have one, the correction for the defect's images averages 0.4 eV (25%). No higher charge has one, so those are the least sure. ", "notes": ["With the defect in charge 0, Ge110 lies 1.4 Å from its own site in the clean stack.", "A hole and its periodic images can pull an empty level under the filled ones, and the lowest state then has electrons in that level, which sudden photoemission need not put there. Where that happened or was likely, or the run didn't settle, the value is instead that of the state which direct minimisation reaches from the ground state's orbitals, with no empty bands, of which VASP warns. That is so in HSE06 and r²SCAN for Ge125 in the clean stack, and in PBEsol for Ge124 in the clean stack and O166 in the clean stack, and in HSE06, r²SCAN and PBEsol for Ge110 in the clean stack, and in r²SCAN for Ge110 in charge 0.", "No value is given where the hole pulls an empty level under the filled ones, and draws electrons into it, which sudden photoemission need not do. That is so in PBEsol for Ge125 in the clean stack and Ge110 in charge 0.", "No value is given where the far atoms' levels don't move as a lone hole would move them, so that its images can't be removed. That is so in PBEsol for O178 in charge 0."], "conventions": "A shift is positive where the binding energy is higher, and counts from a layer's mean line in the clean stack: Ge 2p from that of the Ge and O 1s from that of the amorphous GeO₂. A mean line is that of the layer's regular inner atoms, with their mean initial state and the mean screening of up to three of them. A shift's initial-state part is that of the core's Kohn–Sham level in the ground state, and its final-state part is the rest, which comes from how the hole is screened. Each binding energy is calculated as a difference from the same line in a gas, and put on an absolute scale by the measured O 1s at 539.9 eV in H₂O (as given in Huang, J. Chem. Theory Comput., 20, 7990, 2024). A shift uses no measured value. The valence edge of Ge is its bulk's, at the layer's middle in the clean stack, in each functional's own bands, and a crystal's includes spin–orbit coupling. Its distance from this cell's last filled level is our DFT code's, with r²SCAN's for PBEsol. A measurement from the Fermi level is higher by that level's height over the edge. An IAO charge is an atom's charge in our DFT code's intrinsic atomic orbitals, in HSE06, without the hole. Atoms keep their numbers in the clean stack. A depth counts from the plane that divides two layers, which an interface's own atoms can lie on either side of. Both interfaces are Ge(001) under GeO₂. Added atoms follow the last. A change is an atom's binding energy with the defect, less its own in the clean stack. Places in Å count from the defect's centre, with z across the layers. A size check is what a cell of twice the area, relaxed again, would add to a line's initial-state part, going by the potential at that atom in our DFT code's HSE06. The values don't include it.", "mean_lines_of_the_clean_stack": [{"line": "Ge 2p", "layer": "Ge", "inner_atoms": 65, "of_which_a_hole_counts_in_the_mean": 1, "shift_eV": "the zero", "Ge 2p binding energy from the valence edge of Ge, less that of gaseous GeH₄ from the vacuum, eV": {"HSE06": -7.53, "r²SCAN": -7.45, "PBEsol": -7.22}, "standard_deviation_of_their_initial_state_shifts_in_PBEsol_eV": 0.04, "slope_of_the_layer's_initial_state_shifts_along_z_in_PBEsol_eV_per_nm": -0.03, "part of the line that is screening by the other layers, in the continuum model, eV": 0.02}, {"line": "Ge 2p", "layer": "amorphous GeO₂", "inner_atoms": 11, "of_which_a_hole_counts_in_the_mean": 3, "shift_eV": {"HSE06": 2.38, "r²SCAN": 2.33, "PBEsol": 2.14}, "Ge 2p binding energy from the valence edge of Ge, less that of gaseous GeH₄ from the vacuum, eV": {"HSE06": -5.15, "r²SCAN": -5.12, "PBEsol": -5.09}, "standard_deviation_of_their_initial_state_shifts_in_PBEsol_eV": 0.16, "slope_of_the_layer's_initial_state_shifts_along_z_in_PBEsol_eV_per_nm": -0.06, "part of the line that is screening by the other layers, in the continuum model, eV": -0.22}, {"line": "O 1s", "layer": "amorphous GeO₂", "inner_atoms": 24, "of_which_a_hole_counts_in_the_mean": 3, "shift_eV": "the zero", "O 1s binding energy from the valence edge of Ge, eV": {"HSE06": 531.34, "r²SCAN": 531.52, "PBEsol": 531.73}, "standard_deviation_of_their_initial_state_shifts_in_PBEsol_eV": 0.15, "slope_of_the_layer's_initial_state_shifts_along_z_in_PBEsol_eV_per_nm": -0.06, "part of the line that is screening by the other layers, in the continuum model, eV": -0.24}], "the_same_atoms_in_the_clean_stack": [{"atom": "Ge125", "place": "4.8 Å into the amorphous GeO₂ from interface 2", "bonds_angstrom": {"O132": 1.755, "O193": 1.757, "O186": 1.765, "O136": 1.781}, "iao_charge": 1.65, "Ge 2p shift, eV": {"HSE06": 2.57, "r²SCAN": 2.51}}, {"atom": "Ge110", "place": "4.0 Å into the amorphous GeO₂ from interface 2", "bonds_angstrom": {"O153": 1.75, "O191": 1.758, "O166": 1.768, "O193": 1.8}, "iao_charge": 1.68, "Ge 2p shift, eV": {"HSE06": 2.7, "r²SCAN": 2.64, "PBEsol": 2.42}, "parts_of_PBEsol's_shift_eV": {"initial_state": 0.53, "final_state": 1.89}}, {"atom": "O178", "place": "1.6 Å into the amorphous GeO₂ from interface 2", "bonds_angstrom": {"Ge130": 1.735, "Ge128": 1.757}, "bond_angles_degrees": [140], "iao_charge": -0.84, "O 1s shift, eV": {"HSE06": -0.63, "r²SCAN": -0.62, "PBEsol": -0.62}, "parts_of_PBEsol's_shift_eV": {"initial_state": -0.15, "final_state": -0.47}}], "with_the_defect": [{"charge": "0", "net_spin_moment_mu_B": 0, "Fermi levels at which our DFT code's HSE06 has it lowest of the charges that stayed at the defect, in eV over the valence edge of Ge where that layer comes nearest, in a gap of 0.67 eV": [0.0, 0.67], "place": "4.9 Å into the amorphous GeO₂ from interface 2", "new_bonds_angstrom": {"Ge110–O178": 1.9}, "atoms_with_a_hole": [{"atom": "Ge125", "which": "1.6 Å from the defect's centre", "place": "5.1 Å into the amorphous GeO₂ from interface 2", "bonds_angstrom": {"O186": 1.882, "O132": 1.916, "O136": 1.918}, "bond_angles_degrees": [86, 93, 99], "iao_charge": 0.82, "Ge 2p shift, eV": {"HSE06": -0.04, "r²SCAN": 0.02, "PBEsol": -0.03}, "parts_of_PBEsol's_shift_eV": {"initial_state": -1.85, "final_state": 1.82}, "change_eV": {"HSE06": -2.61, "r²SCAN": -2.49}, "size_check_eV": -0.03}, {"atom": "Ge110", "which": "3.2 Å from the defect's centre", "place": "3.2 Å into the amorphous GeO₂ from interface 2", "bonds_angstrom": {"O191": 1.713, "O153": 1.734, "O166": 1.741, "O178": 1.905}, "iao_charge": 1.66, "Ge 2p shift, eV": {"HSE06": 2.72, "r²SCAN": 2.6}, "change_eV": {"HSE06": 0.01, "r²SCAN": -0.04}, "size_check_eV": 0.17}, {"atom": "O178", "which": "5.1 Å from the defect's centre", "place": "1.9 Å into the amorphous GeO₂ from interface 2", "bonds_angstrom": {"Ge130": 1.838, "Ge110": 1.905, "Ge128": 2.002}, "bond_angles_degrees": [111, 120, 129], "iao_charge": -0.79, "O 1s shift, eV": {"HSE06": 0.91, "r²SCAN": 0.83}, "change_eV": {"HSE06": 1.54, "r²SCAN": 1.44}, "size_check_eV": 0.18}], "near_atoms_angstrom": {"Ge125": [-1.49, 0.51, -0.28], "O132": [-1.51, 1.73, 1.21], "O191": [1.16, 1.2, 2.41], "Ge113": [-0.58, 1.5, 2.6], "O136": [-3.11, -0.34, 0.27], "Ge110": [2.62, 0.68, 1.7], "O186": [-2.24, 1.93, -1.26], "O166": [3.09, 1.25, 0.12], "O153": [2.76, -1.05, 1.71], "O185": [0.24, 1.01, -3.31], "O173": [-1.22, 0.08, 3.39], "O137": [3.19, -0.91, -1.57], "O155": [-1.82, -2.82, -1.57], "O167": [-2.2, -0.27, -2.98], "O142": [0.25, 4.0, 0.88], "Ge119": [-2.22, -2.0, -3.05], "Ge129": [4.21, 0.31, -0.9], "O178": [3.92, 1.26, 2.97]}, "PBEsol's initial-state changes of the near atoms' lines, with no hole, eV": {"Ge125 2p": -2.23, "O132 1s": -0.97, "O191 1s": -0.06, "Ge113 2p": -0.36, "O136 1s": -1.42, "Ge110 2p": 0.19, "O186 1s": -1.44, "O166 1s": 0.06, "O153 1s": 0.21, "O185 1s": -0.16, "O173 1s": -0.23, "O137 1s": -0.01, "O155 1s": -0.24, "O167 1s": -0.32, "O142 1s": -0.15, "Ge119 2p": -0.22, "Ge129 2p": -0.2}}], "agreement_of_the_functionals_on_the_changes": {"margin": 0.1, "r²SCAN against HSE06": {"on_each_atom's_sign": {"agree": 2, "disagree": 0, "too_close_to_tell": 1}, "on_each_pair's_order": {"agree": 3, "disagree": 0}, "mean_difference": -0.01, "mean_absolute_difference_as_percent_of_the_mean_size": 6.5, "mean_absolute_difference_in_changes_between_atoms_as_percent_of_their_mean_size": 5.3}}, "median minutes for one hole on 32 CPUs, with each functional starting from the last one's orbitals": {"PBEsol": 6.8, "r²SCAN": 12.0, "HSE06": 66.6}, "run_times": ["single points of the ground state in VASP, in PBEsol, then r²SCAN, then HSE06, 2 runs (192 to 193 atoms): 6,441 to 8,004 s each on 32 vCPUs (AMD EPYC).", "single points with a core hole in VASP, in PBEsol, then r²SCAN, then HSE06, 12 runs (192 to 193 atoms): 3,599 to 19,117 s each on 32 vCPUs (AMD EPYC, Intel Xeon).", "single points in VASP, with no result as it passed its time limit: 43,204 s on 32 vCPUs (AMD EPYC).", "single points with a core hole and no empty bands in VASP, from PBEsol's ground state, in PBEsol, then r²SCAN, then HSE06, 3 runs (193 atoms): 17,667 to 20,409 s each on 32 vCPUs (AMD EPYC).", "single points with a core hole and no empty bands in VASP, from PBEsol's ground state, in PBEsol, 2 runs (193 atoms): 688 to 823 s each on 32 vCPUs (AMD EPYC).", "single points with a core hole and no empty bands in VASP, from PBEsol's ground state, in PBEsol, then r²SCAN (192 atoms): 1,862 s on 32 vCPUs (Intel Xeon)."]}